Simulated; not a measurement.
{"material": "amorphous Ta₀.₆Hf₀.₄O₂.₃ on monolayer MoS₂", "family": "amorphous insulators on monolayer channels", "design": {"channel": "MoS2", "host": "Ta", "guest": "Hf", "share": 0.4, "nitrogen": 0}, "what": "band alignment of amorphous Ta₀.₆Hf₀.₄O₂.₃ and monolayer MoS₂, as the mean of 16 stacks", "method": "A stack is periodic, with one perfect trigonal prismatic sheet of 12 formula units between the two faces of a film of the insulator. The film was melted and quenched alone by the learned potential PET-MAD, with every mass set to 25 u, and four hydrogens on each face, which extra anions balance (two H₂O in an oxide). Restraints kept it within 21 Å, the anions apart, and each hydrogen on an anion near its face. That potential, with D3's dispersion, laid the sheet on the film and set the stack's height. Then r²SCAN+rVV10 relaxed its atoms for up to about eight steps at Γ, and r²SCAN at one other k-point lined up the sheet and the film's middle by the potentials at their atoms. The insulator's edges are medians over 6 cells of the glass alone, which PET-MAD quenched and r²SCAN relaxed. They are from PBE0 with 1/ε∞ of exact exchange, in one snapshot of PET-MAD's zero-point and 300 K vibrations. The sheet is cut from the 2H crystal, as r²SCAN+rVV10 relaxes that. Its edges are the free sheet's in HSE06, each moved as spin–orbit coupling moves r²SCAN's. The code is our DFT code, but for the crystal, the spin–orbit shifts and the glass's ε∞, which are VASP's. The optical permittivity is from r²SCAN in VASP.", "check_against_measurements": {"summary": "This method failed its check, against 20 barriers for holes by photoemission on MoS₂ and WS₂ of one or more layers. A change of insulator was 1.31 eV off (root mean square), where 0.5 was allowed and predicting no change gives 1.28. The values were 1.0 eV off, and the worst, one each of TiO₂ and ZnO, 2.5 eV. Three changes of channel on silica were 0.95 eV off, against 0.57. Six conduction edges by internal photoemission were from 0.4 eV too low to 1.4 eV too high. These figures are from before hydrogen was tethered to the anions in the melt. The channel's gap, which the barrier for electrons subtracts, is unchecked, as are the density, the permittivity and the bonds.", "properties": {}}, "caveats": ["The barriers rest on the dipoles of the film's faces, which the potential and the assumed amount of hydrogen set, and the standard errors leave that out. The potential feels no long-range field, and nothing keeps a film unpolarised. So a stack's barriers are for the film's middle, between faces whose own can differ by 2 eV. An insulator that is grown on a sheet may meet it quite differently, and its screening of the sheet's gap isn't included.", "A stack has a gap if r²SCAN gives it over 0.3 eV at its one k-point. The others are averaged in, and the mean is unsound if they are the majority.", "By our own rule, a cell is partly crystallised if its cations' strongest Bragg peak is over half a perfect crystal's. Glassy ones have 0.15 to 0.4 of it, and some lie between.", "The hybrid's gaps of these glasses can miss those of real films by about 2 eV either way. Silica's is 9.9 eV against a measured 8.9 (Afanas'ev and Stesmans, 2000).", "The quick quench leaves defects in some films, such as molecules of water, or silicon with under four anions."], "percent_of_stacks_with_a_gap": 100.0, "channel_gap_ev": 2.088, "values": {"electron_barrier_ev": 1.571, "hole_barrier_ev": 1.972, "insulator_gap_ev": 5.632, "density_g_cm3": 7.55, "optical_permittivity": 4.013}, "standard_errors_of_sampling": {"electron_barrier_ev": 0.129, "hole_barrier_ev": 0.122, "insulator_gap_ev": 0.06, "density_g_cm3": 0.126, "optical_permittivity": 0.056}, "standard_deviation_between_stacks_ev": 0.453, "with_the_glass_edges_from": {"r2scan": {"electron_barrier_ev": 0.938, "hole_barrier_ev": 1.07}, "hse06": {"electron_barrier_ev": 1.329, "hole_barrier_ev": 1.745}, "dielectric_dependent_pbe0_at_rest": {"electron_barrier_ev": 1.714, "hole_barrier_ev": 2.129}}, "partly_crystallised_but_counted_with_the_rest": {"stacks": "0 of 16", "cells_of_the_glass": "0 of 6"}, "estimate_for_four_sheets": {"how": "No such stack was calculated. Four free sheets' edges are placed by the potentials at their outermost sheet's atoms, in the monolayer's line-up. They are from a 6×6 k-mesh, which can widen the gap by about 0.1 eV.", "electron_barrier_ev": 1.579, "hole_barrier_ev": 2.512, "channel_gap_ev": 1.541}, "definitions": "The barrier for holes is the channel's valence edge less the insulator's, and that for electrons is the insulator's conduction edge less the channel's. By our own rule, the glass's valence edge passes over one filled level for every 20 anions, which in oxides usually puts it 0.2 to 0.7 eV under the highest, and with nitrogen can put it further. Its conduction edge passes over up to as many empty levels that are spread over fewer than ten atoms.", "run_times": ["r²SCAN and HSE06 on the channel in our DFT code, 2 runs (3 to 12 atoms): 8 to 30 s each on 16 vCPUs (AMD EPYC, Intel Xeon).", "melt, quench and vibrations of the glass with PET-MAD, 6 runs (99 atoms): 2,014 to 2,420 s each on 4 vCPUs (AMD EPYC).", "r²SCAN relaxation of the glass in our DFT code, 6 runs (99 atoms): 110 to 450 s each on 16 vCPUs (AMD EPYC, Intel Xeon).", "levels of the glass in our DFT code, once with HSE06 and twice with dielectric-dependent PBE0, 6 runs (99 atoms): 310 to 580 s each on 16 vCPUs (AMD EPYC, Intel Xeon).", "melt and quench of the film with PET-MAD, 16 runs (121 atoms): 1,759 to 2,041 s each on 4 vCPUs (AMD EPYC).", "relaxation of the sheet on the film with PET-MAD and D3, 16 runs (157 atoms): 407 to 778 s each on 4 vCPUs (AMD EPYC, Intel Xeon).", "r²SCAN+rVV10 relaxation of the stack in our DFT code, 16 runs (157 atoms): 81 to 252 s each on 16 vCPUs (AMD EPYC, Intel Xeon)."]}